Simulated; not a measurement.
{"formula": "SrY2O4", "space_group": "Fd-3m", "property": "large polarons", "method": {"name": "r²SCAN, by Fröhlich's model and Feynman's solution of it, from the band masses, the Born charges and the vibrations at Γ", "program": "dft", "known_error": "In our tests on six simple semiconductors and halides, the electrons' coupling lay within 20% of the value that follows from measurements in five (listed by Devreese, arXiv:cond-mat/0004497) and was half of it in CuCl (whose measured phonon we took from memory), and holes, edges of d or f bands and compounds of Pb, Bi or Po weren't tested."}, "notes": ["Masses are in electron masses, at the polar phonons' energy from each band edge, and α is the Fröhlich coupling. The model leaves out short-range forces, which can trap a carrier whatever its α.", "The remaining notes are on the crystal's structure and ground state.", "The gap in r²SCAN is typically 20 to 30% too narrow, by our tests."], "caution": "Some of these results are doubtful; see the notes after them.", "structure": {"origin_choice": 2, "cell": {"a": 9.78}, "sites": [["Sr", "8a", 0.125, 0.125, 0.125], ["Y", "16d", 0.5, 0.5, 0.5], ["O", "32e", 0.2669, 0.2669, 0.2669]], "relaxed_in": "r²SCAN", "starting_structure": "a calculated one from the Open Quantum Materials Database"}, "values": {"electron_frohlich_coupling": 2.08, "electron_polaron_binding_meV": 141, "electron_polaron_mass_m_e": 0.7, "hole_frohlich_coupling": 4.03, "hole_polaron_binding_meV": 282, "hole_polaron_mass_m_e": 4.6, "mean_longitudinal_polar_phonon_meV": 66}, "ground_state": {"method": "r²SCAN", "program": "dft", "energy_above_hull_meV_per_atom": 26, "magnetic_order": "none"}, "notes_on_the_results": {"notes": ["ε∞ is 3.49 and ε₀ is 13.0, and 1/ε∞ − 1/ε₀, as a mean over directions, is 0.210. The longitudinal polar modes that screen most lie between 46 and 71 meV.", "Electrons, at Γ: the conductivity mass is 0.47, and α uses ⟨√m⟩² = 0.47. Summed over the polar modes, α is 2.08, and with a mean phonon of 66 meV the length √(ħ/2mω) is 11.1 Å. The polaron is bound by 141 meV, and its mass is 0.70.", "Holes, at X: the conductivity mass is 1.7, and α uses ⟨√m⟩² = 1.8, over 2 bands. Summed over the polar modes, α is 4.03, and with a mean phonon of 66 meV the length √(ħ/2mω) is 5.7 Å. The polaron is bound by 282 meV, and its mass is 4.6. The bands' mixing, which is left out, would make the polaron heavier. By direction and band, the masses run from about 0.88 to 3.2 or more, so one mass stands for them only roughly. So heavy a carrier, with so short a length, may really be a small polaron, which this model doesn't describe.", "The remaining notes are on the crystal's structure and ground state.", "The crystal lies 26 meV per atom above another structure of this formula, a measured one (COD 2002282) in space group Pnma."]}, "run_times": {"this_property": ["r²SCAN DFPT Γ-point phonons, permittivity and Born charges with their ground state (14 atoms, 4×4×4 k-mesh, further k-points of its own for the field's response): 29 s on 16 vCPUs (AMD EPYC).", "r²SCAN single point with band energies, 2 runs (14 atoms, 4×4×4 k-mesh): 15 s (bands at 49 k-points) and 17 s (bands at 56 k-points) on 4 vCPUs (AMD EPYC).", "Together these used 9.9 vCPU-minutes."]}}